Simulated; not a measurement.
{"formula": "SrCa3Zn8", "space_group": "P3m1", "property": "optical response and colour of a metal", "method": {"name": "r²SCAN", "program": "dft", "known_error": "In our tests on 21 metals, its reflectance near 633 nm missed the measured one by 4 percentage points in the median, but by 19 to 28 in copper, TiN and AuAl₂, and in an earlier test by 38 in VN."}, "notes": ["The spectrum is that of independent particles, without local fields or spin–orbit coupling. The free electrons' damping isn't calculated, but taken as 0.1 eV. The transitions between bands are smeared by 0.1 eV, and their lifetimes, which would smooth peaks and dips, are left out.", "A reflectance is a flat surface's at normal incidence, and the colour is that of its mirror reflection in daylight. They and ε are means over polarisations. The film is free-standing and has that mean ε, and the sunlight is AM1.5G. The sphere is far smaller than the wavelength, and a value for a range is a mean over photon energy.", "The lowest plasmon is taken as the first energy at which ε₁ rises through zero with an ε₂ under 2, or under 5 if that zero is sharp. The strongest peak of energy loss can lie far higher. Over 8 eV ε₁ often grazes zero, so the plasmon can be many eV wide, and another zero could have counted. Its energy hasn't been tested against measurement."], "values": {"unscreened_plasma_energy_of_free_electrons_eV": 4.23, "least_unscreened_plasma_energy_over_polarisations_eV": 3.54, "polarisation_of_plasmon_and_onset": "across c", "lowest_plasmon_eV": 11.26, "interband_onset_eV": null, "reflectance_percent": {"450 nm": 68, "550 nm": 68, "633 nm": 69, "650 nm": 69}, "permittivity_at_633_nm": {"ε1": -11, "ε2": 18}, "interband_ε2": {"0.5 eV": 77, "0.75 eV": 41, "1 eV": 38, "1.25 eV": 39, "1.5 eV": 27, "2 eV": 17, "3 eV": 5.7, "5 eV": 5.6}, "plasmonic_quality_−ε1/ε2_at_633_nm": 0.62, "colour_CIELAB": {"L*": 86, "a*": 0, "b*": 0, "C*": 1}, "sunlight_absorbed_by_an_opaque_piece_percent": 31, "daylight_through_a_10_nm_film_percent": 24, "width_of_hyperbolic_range_eV": 0.0, "absorption_of_a_small_sphere_in_water_um2_per_um3": {"400 to 700 nm": 20, "700 to 1350 nm": 4.1}, "mean_interband_ε2_from_800_to_2500_nm": 40}, "structure": {"cell": {"a": 5.614, "c": 8.852}, "sites": [["Sr", "1a", 0, 0, 0], ["Ca", "1a", 0, 0, 0.3909], ["Ca", "1b", "1/3", "2/3", 0.4993], ["Ca", "1b", "1/3", "2/3", 0.8831], ["Zn", "1c", "2/3", "1/3", 0.4403], ["Zn", "1c", "2/3", "1/3", 0.9434], ["Zn", "3d", 0.5026, 0.4974, 0.1961], ["Zn", "3d", 0.828, 0.172, 0.6891]], "relaxed_in": "r²SCAN", "starting_structure": "a calculated one from the Alexandria database"}, "ground_state": {"method": "r²SCAN", "program": "dft", "energy_above_hull_meV_per_atom": 37, "magnetic_order": "none"}, "notes_on_the_results": {"notes": ["The free electrons' plasma energy is 4.23 eV (4.5 across c and 3.5 along c). The plasmon is given for light polarised across c, where the crystal conducts best. With the transitions between bands, the lowest plasmon lies at 11.26 eV, where that polarisation's ε₁ rises through zero and ε₂, with the free electrons' part, is 0.50.", "Up to 8 eV, the mean ε₂ of the transitions between bands has a local peak of 6.5 at 3.6 eV. For light polarised across c, the ε₂ of the transitions between bands is already over 1 at 0.3 eV, the lowest energy that is looked at, so no onset is given. A clear window, in which it stays under 1 just above the plasmon, is looked for only where the plasmon lies under 5 eV.", "At 633 nm, by axis, ε is −14 + 14i across c and −4.5 + 26i along c. Depending on the polarisation, it reflects 72% across c and 61% along c, a contrast of 11 points.", "The absorption of a small sphere of it in water has no strong, clear peak between 0.5 and 5 eV, but rises to 95 μm² per μm³ by 5 eV. The sphere's plasmon needs ε₁ near −3.5 and a small ε₂."]}, "run_times": {"this_property": ["r²SCAN single point with independent-particle optics (12 atoms, 288 k-points, 162 bands, k·p interpolation between the k-points): 2.6 min on 4 vCPUs (AMD EPYC)."]}}